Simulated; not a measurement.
{"formula": "K2Cu(SO4)Cl2", "space_group": "Pnma", "property": "electric field gradients and quadrupole couplings", "method": {"name": "r²SCAN+U (U = 3 eV on Cu)", "program": "dft", "known_error": "In our tests on 74 crystals, none a known magnet or with a U, 83 quadrupole couplings lay typically 10% from the measured ones, but small ones can be far off, and in four salts with nearly degenerate d orbitals Fe's Mössbauer splittings were mostly 1.6 to 3 times too large."}, "notes": ["The gradients are for atoms at rest. Vzz is the tensor's principal value of largest size. A coupling is the size of eQVzz/h, for the isotope's tabulated quadrupole moment Q (Stone, IAEA, INDC(NDS)-0833, 2021). A site's number counts its element's sites in the structure's order.", "The gradients are those of the magnetic state, whose order, uneven filling of the orbitals or slight distortion can give a site a gradient or an asymmetry that the structure's symmetry forbids. Where it makes a site's atoms differ, the largest is given. An NQR line leaves out the hyperfine field of that order, which would split it.", "The remaining notes are on the crystal's structure and ground state.", "In our tests on ten oxides and oxychlorides of divalent Cu, the gap in r²SCAN with a U missed measured ones by 0.4 eV on average, and was from 1.0 too narrow to 0.4 too wide.", "r²SCAN+U can choose the wrong magnetic order, or give one to a crystal that really has none."], "caution": "Some of these results are doubtful; see the notes after them.", "values": {"sites": {"K1": {"Vzz_1e21_V_per_m2": 1.84, "asymmetry": 0.38, "isotope": "39K", "quadrupole_coupling_size_MHz": 2.69, "highest_NQR_line_MHz": 1.38}, "K2": {"Vzz_1e21_V_per_m2": -0.57, "asymmetry": 0.61, "isotope": "39K", "quadrupole_coupling_size_MHz": 0.828, "highest_NQR_line_MHz": 0.439}, "Cu": {"Vzz_1e21_V_per_m2": -13.6, "asymmetry": 0.05, "Vzz_axis": "along b", "isotope": "63Cu", "quadrupole_coupling_size_MHz": 72.1, "highest_NQR_line_MHz": 36.1}, "S": {"Vzz_1e21_V_per_m2": 2.19, "asymmetry": 0.82, "isotope": "33S", "quadrupole_coupling_size_MHz": 3.67, "highest_NQR_line_MHz": 2.03}, "Cl1": {"Vzz_1e21_V_per_m2": 11.8, "asymmetry": 0.08, "isotope": "35Cl", "quadrupole_coupling_size_MHz": 23.3, "highest_NQR_line_MHz": 11.6}, "Cl2": {"Vzz_1e21_V_per_m2": 11.3, "asymmetry": 0.38, "isotope": "35Cl", "quadrupole_coupling_size_MHz": 22.4, "highest_NQR_line_MHz": 11.5}, "O1": {"Vzz_1e21_V_per_m2": 12.5, "asymmetry": 0.63, "isotope": "17O", "quadrupole_coupling_size_MHz": 7.76, "highest_NQR_line_MHz": 2.18}, "O2": {"Vzz_1e21_V_per_m2": 12.5, "asymmetry": 0.58, "isotope": "17O", "quadrupole_coupling_size_MHz": 7.74, "highest_NQR_line_MHz": 2.19}, "O3": {"Vzz_1e21_V_per_m2": 12.9, "asymmetry": 0.17, "isotope": "17O", "quadrupole_coupling_size_MHz": 8.01, "highest_NQR_line_MHz": 2.39}}}, "structure": {"cell": {"a": 7.749, "b": 6.046, "c": 16.419}, "sites": [["K", "4c", 0.1175, 0.25, 0.2126], ["K", "4c", 0.1177, 0.25, 0.5954], ["Cu", "4c", 0.1196, 0.25, 0.9601], ["S", "4c", 0.1291, 0.25, 0.8016], ["Cl", "4c", 0.3389, 0.25, 0.0503], ["Cl", "4c", 0.3974, 0.25, 0.4527], ["O", "4c", 0.2754, 0.25, 0.8622], ["O", "4c", 0.4732, 0.25, 0.6429], ["O", "8d", 0.1323, 0.0507, 0.7511]], "relaxed_in": "r²SCAN+U (U = 3 eV on Cu)", "starting_structure": "a measured one from the Crystallography Open Database"}, "ground_state": {"method": "r²SCAN+U", "program": "dft", "energy_above_hull_meV_per_atom": 0, "magnetic_order": "ferromagnetic", "kind_of_order_is_decided_in_this_method": false}, "notes_on_the_results": {"notes": ["By Löwdin's projections, Cu's d orbitals hold 9.35 electrons, and dxy + dx²−y² − (dxz + dyz)/2 − dz² is −0.59, with z along the axis of Vzz. These counts move charge from anions to cations, so they compare only between sites with like neighbours, and to about 0.03 electron. A positive imbalance makes Vzz more positive, but uneven p orbitals, which aren't counted, often outweigh it.", "Where the asymmetry is near 1, Vzz's sign and axis say little.", "The remaining notes are on the crystal's structure and ground state.", "The magnetic order is undecided, since the lowest states are too close to rank with confidence.", "The gap depends on the order: in r²SCAN+U and on the same k-points, another state, with opposed spins and no net moment, has a gap that is 0.12 eV wider.", "The electrons with a U may settle in several states, and this is the lowest that a search found in this cell."]}, "run_times": {"this_property": ["r²SCAN+U single point with electric field gradients (40 atoms, 64 k-points, spin-polarised): 91 s on 16 vCPUs (AMD EPYC).", "r²SCAN+U single point (40 atoms, 64 k-points, spin-polarised): 1.8 min on 16 vCPUs (AMD EPYC).", "Together these used 53 vCPU-minutes."]}}